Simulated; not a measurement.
{"formula": "C16H22N8O", "space_group": "C2", "property": "effective masses", "method": {"name": "r²SCAN+rVV10 without spin–orbit coupling or phonons, as the bare bands' conductivity masses, averaged over each edge's carriers at 300 K", "program": "The DFT code and BoltzTraP2 26.3.1"}, "notes": ["A carrier's mass is the harmonic mean over directions.", "The distance to the next band is the least at one k-point, among the states within 0.1 eV of the edge.", "A density-of-states mass gives the effective density of states at 300 K, and can lie under the conductivity mass where a band isn't parabolic.", "Coordinates of k are in the reciprocal axes of the conventional cell.", "The remaining notes are on the crystal's structure and ground state.", "In a crystal of molecules, the gap in r²SCAN+rVV10 was typically 35 to 45% narrower than by G₀W₀ in our tests."], "structure": {"cell": {"a": 16.031, "b": 7.576, "c": 7.992, "beta": 118.37}, "sites": [["C", "4c", 0.0947, 0, 0.7516], ["C", "4c", 0.1253, 0.7228, 0.2393], ["C", "4c", 0.1561, 0.5115, 0.8335], ["C", "4c", 0.1705, 0.6738, 0.4439], ["C", "4c", 0.176, 0.0305, 0.946], ["C", "4c", 0.2322, 0.4858, 0.0151], ["C", "4c", 0.2279, 0.1211, 0.2525], ["C", "4c", 0.2336, 0.1858, 0.4208], ["H", "4c", 0.0131, 0.5235, 0.65], ["H", "4c", 0.0441, 0.4212, 0.8664], ["H", "4c", 0.0551, 0.2114, 0.0348], ["H", "4c", 0.0426, 0.1059, 0.7131], ["H", "4c", 0.0589, 0.8759, 0.7483], ["H", "4c", 0.0795, 0.6167, 0.1509], ["H", "4c", 0.082, 0.8416, 0.2107], ["H", "4c", 0.1186, 0.99, 0.6449], ["H", "4c", 0.1789, 0.7489, 0.1955], ["H", "4c", 0.1757, 0.2346, 0.4407], ["H", "4c", 0.2184, 0.4355, 0.1261], ["O", "2a", 0, 0.292, 0], ["N", "4c", 0.0653, 0.4793, 0.7775], ["N", "4c", 0.1171, 0.6082, 0.5176], ["N", "4c", 0.1556, 0.0989, 0.0766], ["N", "4c", 0.1798, 0.5771, 0.7025]], "relaxed_in": "r²SCAN+rVV10", "starting_structure": "a measured one from the Crystallography Open Database"}, "values": {"electron_mass_mₑ": 3.3, "electron_masses_by_direction_mₑ": {"along b": 2.7, "at 6° from c": 3.2, "at 6° from the normal to the bc plane": 4.5}, "electron_density_of_states_mass_mₑ": 2.9, "effective_density_of_conduction_states_at_300_K_per_cm3": 1.2e+20, "conduction_bottom_at": "Γ", "distance_to_the_next_conduction_band_eV": 0.35, "hole_mass_mₑ": 9.0, "hole_masses_by_direction_mₑ": {"along b": 6.0, "at 5° from a": 7.2, "at 5° from the normal to the ab plane": 36}, "hole_density_of_states_mass_mₑ": 6.9, "effective_density_of_valence_states_at_300_K_per_cm3": 4.5e+20, "valence_top_at": "zone-boundary point k = (1, 0, 0)", "distance_to_the_next_valence_band_eV": 0.03}, "ground_state": {"method": "r²SCAN+rVV10", "program": "dft", "energy_above_hull_meV_per_atom": 156, "magnetic_order": "none"}, "notes_on_the_results": {"notes": ["The remaining notes are on the crystal's structure and ground state.", "Its volume ends 6% smaller than in the measured structure from which it began. The calculation leaves out thermal and zero-point expansion."], "on_the_method": {"known_error": "We have no test on crystals of molecules or on bands as narrow as its electrons' and holes', whose masses depend strongly on the functional, and whose real carriers often hop as small polarons."}}, "run_times": {"this_property": ["r²SCAN+rVV10 single point with band energies, 5 runs (47 atoms, 3×3×3 k-mesh): from 12 s (bands at 34 k-points) to 47 s (bands at 42 k-points) on 16 vCPUs, summing to 2.9 min.", "BoltzTraP2, band interpolation and Boltzmann transport (47 atoms, 4 bands, 294 irreducible k-points): 4 s on 4 vCPUs (AMD EPYC).", "Together these used 47 vCPU-minutes."]}}